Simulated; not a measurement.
{"formula": "MgSe2", "space_group": "Pa-3", "property": "infrared spectrum", "method": {"name": "r²SCAN, from the harmonic vibrations at Γ and the Born charges", "program": "dft", "known_error": "In our tests of r²SCAN on 200 measured infrared and Raman lines of 41 crystals, half of the frequencies were within 1.6% and nine in ten within 7%, soft ones worst, but no intensity was compared with a measurement."}, "notes": ["By symmetry, the optical modes are Ag + Eg + 3Tg, seen in Raman spectra alone; 5Tu, seen in infrared spectra alone; and 2Au + 2Eu, seen in neither.", "The remaining notes are on the crystal's structure and ground state.", "The gap in r²SCAN is typically 20 to 30% too narrow, by our tests."], "caution": "Some of these results are doubtful; see the notes after them.", "values": {"infrared_active_lines": 5, "strongest_line_cm-1": 233, "its_intensity_km_per_mol": 390, "total_intensity_km_per_mol": 810, "highest_polar_longitudinal_frequency_cm-1": 296, "lines": [{"frequency_cm-1": 82, "symmetry": "Eu", "relative_intensity": null, "raman_active": false, "kinetic_energy": "Se 83%, Mg 17%", "motion": "shifts Se₂ groups"}, {"frequency_cm-1": 214, "symmetry": "Tu", "relative_intensity": 25, "raman_active": false, "kinetic_energy": "Mg 80%, Se 20%", "motion": "stretches Mg–Se"}, {"frequency_cm-1": 233, "symmetry": "Tu", "relative_intensity": 100, "raman_active": false, "kinetic_energy": "Mg 85%", "motion": "stretches Mg–Se"}, {"frequency_cm-1": 246, "symmetry": "Tu", "relative_intensity": 82, "raman_active": false, "kinetic_energy": "Mg 92%", "motion": "stretches Mg–Se"}, {"frequency_cm-1": 273, "symmetry": "Ag", "relative_intensity": null, "raman_active": true, "kinetic_energy": "Se 100%", "motion": "stretches Se–Se"}], "all_absorbing_lines_cm-1": [86, 112, 214, 233, 246], "their_relative_intensities": [0, 0, 25, 100, 82]}, "structure": {"cell": {"a": 6.473}, "sites": [["Mg", "4a", 0, 0, 0], ["Se", "8c", 0.394, 0.394, 0.394]], "relaxed_in": "r²SCAN", "starting_structure": "a calculated one from the Materials Project"}, "ground_state": {"method": "r²SCAN", "program": "dft", "energy_above_hull_meV_per_atom": 0, "magnetic_order": "none"}, "notes_on_the_results": {"notes": ["The second strongest line, at 246 cm⁻¹, is 82% as strong as the strongest, so a small error could make them change places.", "The Born charges, as means over directions and each element's atoms, are 2.38 for Mg and −1.19 for Se. A flat surface's strongest phonon polariton, at which the permittivity is −1, lies at 289 cm⁻¹.", "The lines are at their harmonic, transverse frequencies. Stability away from Γ wasn't calculated. Only some are described one by one, mostly the strongest. Intensities are areas, averaged over directions and for a mole of the formula as it's written. A relative one has the largest as 100, and is null where symmetry forbids the line. Only the main shares of the kinetic energy are given."]}, "run_times": {"this_property": ["r²SCAN DFPT Γ-point phonons, permittivity and Born charges with their ground state (12 atoms, 54 k-points, 96-point k-mesh for the field's response in a reduced basis): 89 s on 16 vCPUs (AMD EPYC)."]}}